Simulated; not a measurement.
{"formula": "CuScS2", "space_group": "P3m1", "property": "point defect", "of": {"defect": "Zr on Sc's site"}, "method": {"name": "HSE06 supercell at one k-point, with the atoms held where r²SCAN left them after a search in PBEsol, and corrected for its size", "program": "VASP 6.6.1, with our DFT code for the band gap and the permittivities, and pydefect 0.10.1 for the correction", "known_error": "Twenty donors' levels were 0.13 eV from measured ones on average, but the eight deeper than 0.1 eV were 0.3 off and the worst 1.2."}, "notes": ["Charges from +1 to −1 were calculated, in a supercell of 48 atoms whose images lie 9.6 Å apart. There, at one mean-value k-point, away from Γ, VASP relaxed nine defect structures with PBEsol, and then, with r²SCAN, the best at each charge that the defect held. A relaxation stops, often at its first step in the second functional, once it is predicted to gain under 4 meV more in the first or 8 meV in the second, and that gain is counted. One that runs out of steps may have up to 50 meV left. The size correction (after Kumagai and Oba) uses a static permittivity of 12 to 21 by axis.", "Where Zr has a partly filled d or f shell, its levels are less sure, since its structures and spins are r²SCAN's, and a hybrid too can misplace such a shell.", "Only the nearest neighbours are listed, so longer bonds may be left out.", "The remaining notes are on the crystal's structure and ground state.", "r²SCAN puts Cu's and Ag's filled d levels too high, so such a compound's gap is typically 0.6 to 1.1 eV too narrow, and can close."], "values": {"host_band_gap_eV": 1.89, "stable_charges": [1, 0], "transition_levels": [{"charges": "+1/0", "above_valence_band_eV": 1.54, "below_conduction_band_eV": 0.35}]}, "structure": {"cell": {"a": 3.735, "c": 5.997}, "sites": [["Cu", "1a", 0, 0, 0], ["Sc", "1b", "1/3", "2/3", 0.3989], ["S", "1a", 0, 0, 0.6232], ["S", "1c", "2/3", "1/3", 0.1401]], "relaxed_in": "r²SCAN", "starting_structure": "a measured one from the Crystallography Open Database"}, "ground_state": {"method": "r²SCAN", "program": "our DFT code", "energy_above_hull_meV_per_atom": 0, "magnetic_order": "none"}, "notes_on_the_results": {"notes": ["VASP then ran HSE06 on four of the defect's structures and on the perfect cell, with the atoms held. Those are the states that were stable in r²SCAN or might become so, and the hybrid hasn't tested any other charge. The valence-band top is the perfect cell's highest level, moved by r²SCAN's step from its k-point to the true top, and the gap of 1.9 eV is HSE06's by our DFT code.", "As the Fermi level rises through the gap, the defect's charge goes from +1 to 0. (+1/0) lies 1.54 eV above the valence-band top and 0.35 eV below the conduction-band bottom. No negative state was found to be stable in the gap (though the crossing (0/−1) lies only 0.03 eV inside the conduction band).", "Counting from the valence-band top, the study from r²SCAN's energies, in the same gap, has (+1/0) at 1.56 eV; (0/−1) at 1.84 eV.", "At a charge of +1, it has 6 S at 2.54 to 2.65 Å, where Sc had 6 S at 2.54 to 2.66 Å. At a charge of 0, with one unpaired electron and 65% of the atoms' spin on one Zr, it has 6 S at 2.57 to 2.69 Å, where Sc had 6 S at 2.54 to 2.66 Å."]}, "run_times": {"this_property": ["Our DFT code, r²SCAN single point (4 atoms, 144 k-points): 5 s on 4 vCPUs (AMD EPYC).", "Our DFT code, HSE06 single point with band energies (4 atoms, 243 k-points, bands at 2 k-points): 26 s on 16 vCPUs (AMD EPYC).", "Our DFT code, r²SCAN single point with band energies (4 atoms, 288 k-points, bands at 4 k-points): 6 s on 4 vCPUs (AMD EPYC).", "Our DFT code, r²SCAN DFPT Γ-point phonons, permittivity and Born charges with their ground state (4 atoms, 243 k-points, further k-points of its own for the field's response): 38 s on 4 vCPUs (AMD EPYC).", "pydefect, finite-size charge corrections, 14 runs: 2 to 4 s each on 4 vCPUs, summing to 38 s.", "Its runs, timed or not, include those on the perfect crystal, and the semilocal search for the defect's structures."]}}